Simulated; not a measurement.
{"formula": "Y10PtIn3", "space_group": "P6_3/mmc", "property": "electric field gradients and quadrupole couplings", "method": {"name": "r²SCAN", "program": "dft", "known_error": "These runs use the DFT code's usual PAW data, as the ground state did."}, "notes": ["The gradients are for atoms at rest. Vzz is the tensor's principal value of largest size. A coupling is the size of eQVzz/h, for the isotope's tabulated quadrupole moment Q (Stone, IAEA, INDC(NDS)-0833, 2021). A site's number counts its element's sites in the structure's order.", "Spin–orbit coupling is left out, which can move the gradients at and beside Pt and In. In our tests it moved some heavy elements' by next to nothing, and Bi's in Bi₂Se₃ by over half.", "We haven't compared a gradient at Pt with measurement, so the known error doesn't cover it.", "The gradients are those of the magnetic state, whose order, uneven filling of the orbitals or slight distortion can give a site a gradient or an asymmetry that the structure's symmetry forbids. Where it makes a site's atoms differ, the largest is given. An NQR line leaves out the hyperfine field of that order, which would split it."], "caution": "Some of these results are doubtful; see the notes after them.", "values": {"sites": {"Y1": {"Vzz_1e21_V_per_m2": -2.2, "asymmetry": 0.0}, "Y2": {"Vzz_1e21_V_per_m2": 3.17, "asymmetry": 0.24}, "Y3": {"Vzz_1e21_V_per_m2": -7.29, "asymmetry": 0.32}, "Pt": {"Vzz_1e21_V_per_m2": 50.8, "asymmetry": 0.0, "Vzz_axis": "along c"}, "In": {"Vzz_1e21_V_per_m2": -7.63, "asymmetry": 0.88, "isotope": "115In", "quadrupole_coupling_size_MHz": 142, "highest_NQR_line_MHz": 22.2}}}, "structure": {"cell": {"a": 9.924, "c": 9.622}, "sites": [["Y", "2a", 0, 0, 0], ["Y", "6h", 0.5427, 0.0854, 0.25], ["Y", "12k", 0.2079, 0.4158, 0.0613], ["Pt", "2c", "1/3", "2/3", 0.25], ["In", "6h", 0.8793, 0.7586, 0.25]], "relaxed_in": "r²SCAN", "starting_structure": "a guess, made by putting other elements into another crystal's structure, and relaxing or resizing it with learned potentials"}, "ground_state": {"method": "r²SCAN", "program": "dft", "energy_above_hull_meV_per_atom": 8, "magnetic_order": "ferromagnetic", "kind_of_order_is_decided_in_this_method": false}, "notes_on_the_results": {"notes": ["By Löwdin's projections in the DFT code, Pt's d orbitals hold 8.91 electrons, and dxy + dx²−y² − (dxz + dyz)/2 − dz² is +0.01, with z along the axis of Vzz. These counts move charge from anions to cations, so they compare only between sites with like neighbours, and to about 0.03 electron. A positive imbalance makes Vzz more positive, but uneven p orbitals, which aren't counted, often outweigh it.", "The gradient at Pt is what is left of large parts that cancel.", "At Y1, Y2, Y3 and In, a coarser mesh of k-points may change the gradient by up to a quarter, or by 0.04 × 10²¹ V/m² where it is small.", "Where the asymmetry is near 1, Vzz's sign and axis say little.", "The remaining notes are on the crystal's structure and ground state.", "The magnetic order is undecided, since the lowest states are too close to rank with confidence. DFT often gives a metal weak moments that the real one lacks, so this one's may not be real."]}, "run_times": {"this_property": ["r²SCAN single point with electric field gradients (28 atoms, 162 k-points, spin-polarised): 3.4 min on 16 vCPUs (Intel Xeon).", "r²SCAN single point with electric field gradients on a coarser k-mesh as a check (28 atoms, 5×5×5 k-mesh, spin-polarised): 4.7 min on 16 vCPUs (Intel Xeon).", "r²SCAN single point (28 atoms, 240 k-points, spin-polarised): 3.1 min on 16 vCPUs (Intel Xeon).", "Together these used 3.0 vCPU-hours."]}}